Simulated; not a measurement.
{"formula": "SrZrGe2O7", "space_group": "C2", "property": "Pockels effect", "method": {"name": "r²SCAN perturbation theory for χ⁽²⁾, the Raman tensors, the Born charges and the vibrations at Γ, in a clamped cell at 0 K and at low optical frequency", "program": "The DFT code, with our own scripts for combining those by Veithen, Gonze and Ghosez's formula", "known_error": "In our tests on ten bulk crystals with gaps over 1.5 eV in r²SCAN, a main entry was typically 16% from the measured one and 0.6 to 1.3 times it, but three or four times off against films of AlN and GaN, and other entries were rougher."}, "notes": ["r is in Voigt's notation, with x along a, y along b and z normal to both. Symmetry gives the entries that aren't listed, and all change sign in the inverted crystal.", "Each largest value is over all polarisations of the light and directions of the field. The field's sense, which isn't given, is the one that makes r positive, and its parts' signs follow that.", "A field E changes the refractive index n by −n³rE/2.", "The electrons' and the ions' parts are given for the six largest entries only.", "The remaining notes are on the crystal's structure and ground state.", "The gap in r²SCAN is typically 20 to 30% too narrow, by our tests."], "values": {"largest_r_pm_per_V": 3.5, "largest_n3r_pm_per_V": 21.9, "largest_n3r_over_the_permittivity_along_the_field_pm_per_V": 1.68, "of_the_largest_r": {"light_polarised": "at θ = 42° from z and φ = 98° from x", "field": "at θ = 42° from z and φ = 144° from x", "electrons_part_pm_per_V": 0.53, "ions_part_pm_per_V": 2.97, "clamped_permittivity_along_the_field": 15.9, "vibrations_that_give_most": [{"frequency_cm-1": 60, "part_pm_per_V": 1.41, "kinetic_energy": "73% on Sr"}, {"frequency_cm-1": 247, "part_pm_per_V": 0.7, "kinetic_energy": "60% on O and 35% on Zr"}]}, "of_the_largest_n3r_over_the_permittivity": {"light_polarised": "at θ = 32° from z and φ = 132° from x", "field": "at θ = 68° from z and φ = 96° from x", "refractive_index": 1.835, "r_pm_per_V": 2.82, "electrons_part_pm_per_V": 0.53, "ions_part_pm_per_V": 2.28, "clamped_permittivity_along_the_field": 10.3, "vibrations_that_give_most": [{"frequency_cm-1": 199, "part_pm_per_V": 0.55, "kinetic_energy": "60% on O, 23% on Zr and 15% on Ge"}, {"frequency_cm-1": 130, "part_pm_per_V": 0.42, "kinetic_energy": "45% on O, 27% on Sr and 19% on Ge"}]}, "r_pm_per_V": {"r43": -2.58, "r32": -2.05, "r41": 2.03, "r52": 1.04, "r61": 0.79, "r63": 0.6, "r12": -0.4, "r22": -0.17}, "electrons_parts_pm_per_V": {"r43": -0.36, "r32": -0.37, "r41": 0.36, "r52": 0.36, "r61": 0.17, "r63": 0.36}, "ions_parts_pm_per_V": {"r43": -2.22, "r32": -1.68, "r41": 1.67, "r52": 0.67, "r61": 0.61, "r63": 0.24}, "refractive_indices_for_light_polarised": {"at θ = 26° from z and φ = 180° from x": 1.833, "along b": 1.849, "at θ = 64° from z and φ = 0° from x": 1.877}}, "structure": {"cell": {"a": 7.211, "b": 8.888, "c": 4.859, "beta": 100.09}, "sites": [["Sr", "2a", 0, 0, 0], ["Zr", "2a", 0, 0.5952, 0], ["Ge", "4c", 0.2166, 0.2725, 0.4275], ["O", "2b", 0, 0.1961, 0.5], ["O", "4c", 0.1225, 0.7788, 0.2642], ["O", "4c", 0.1776, 0.4395, 0.2353], ["O", "4c", 0.2182, 0.6301, 0.7848]], "relaxed_in": "r²SCAN", "starting_structure": "a calculated one from the Open Quantum Materials Database"}, "ground_state": {"method": "r²SCAN", "program": "dft", "energy_above_hull_meV_per_atom": 12, "magnetic_order": "none"}, "notes_on_the_results": {"notes": ["The electrons' response keeps r²SCAN's own gap, which is about 4.7 eV on its k-mesh, though a mesh can miss the band edges. The cell is clamped, as above its acoustic resonances, so the part that a piezoelectric strain adds is left out.", "The product n³r is largest for about the same light and field as r."]}, "run_times": {"this_property": ["r²SCAN DFPT Raman tensors and χ⁽²⁾ with their ground state (11 atoms, 36 k-points, 80-point k-mesh for the density and further k-points of its own for the field's response): 53 s on 16 vCPUs (AMD EPYC).", "r²SCAN DFPT Γ-point phonons, permittivity and Born charges with their ground state (11 atoms, 64 k-points, further k-points of its own for the field's response): 27 s on 16 vCPUs (AMD EPYC).", "Together these used 21 vCPU-minutes."]}}